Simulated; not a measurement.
{"formula": "LaZnPO", "space_group": "P4/nmm", "property": "point defect", "of": {"defect": "Sm on La's site"}, "method": {"name": "HSE06 supercell at one k-point, with the atoms held where r²SCAN left them after a search in PBEsol, and corrected for its size, with the 4f electrons of Sm held in the core, as many as Sm³⁺ has", "program": "VASP 6.6.1, with our DFT code for the band gap and the permittivities, and pydefect 0.10.1 for the correction", "known_error": "This sort of defect wasn't checked systematically, but donors' levels deeper than 0.1 eV were 0.3 eV from measured ones on average, and anion vacancies' 0.5 eV; any level at which the 4f shell of Sm gains or loses an electron is missing, and so is any charge that needs one."}, "notes": ["Charges from +2 to −2 were calculated, in a supercell of 64 atoms whose images lie 11.4 Å apart. There, at one mean-value k-point, away from Γ, VASP relaxed 14 defect structures with PBEsol, and then, with r²SCAN, the best at each charge that the defect held. A relaxation stops, often at its first step in the second functional, once it is predicted to gain under 4 meV more in the first or 8 meV in the second, and that gain is counted. One that runs out of steps may have up to 50 meV left. The size correction (after Kumagai and Oba) uses a static permittivity of 19 to 26 by axis.", "VASP then ran HSE06 on one of the defect's structures and on the perfect cell, with the atoms held. Those are the states that were stable in r²SCAN or might become so, and the hybrid hasn't tested any other charge. The valence-band top is the perfect cell's highest level, moved by r²SCAN's step from its k-point to the true top, and the gap of 1.4 eV is HSE06's by our DFT code.", "An electron that might trap itself beside it wasn't sought. Only the nearest neighbours are listed, so longer bonds may be left out."], "caution": "Some of these results are doubtful; see the notes after them.", "structure": {"origin_choice": 2, "cell": {"a": 4.028, "c": 8.94}, "sites": [["La", "2c", 0.25, 0.25, 0.3608], ["Zn", "2a", 0.75, 0.25, 0], ["P", "2c", 0.25, 0.25, 0.8388], ["O", "2b", 0.75, 0.25, 0.5]], "relaxed_in": "r²SCAN", "starting_structure": "a calculated one from the Materials Project"}, "values": {"host_band_gap_eV": 1.43, "stable_charges": [0], "transition_levels": []}, "ground_state": {"method": "r²SCAN", "program": "our DFT code", "energy_above_hull_meV_per_atom": 0, "magnetic_order": "none"}, "notes_on_the_results": {"notes": ["The defect is neutral at every Fermi level, with no level found in the gap. No positive state was found to be stable in the gap. No negative state was found to be stable in the gap.", "Counting from the valence-band top, the study from r²SCAN's energies, in the same gap, has no level in the gap.", "At a charge of 0, it has 4 O at 2.29 Å, where La had 4 O at 2.37 Å.", "The 4f electrons of Sm are held in the core, so any band edge, level or trapping that they would bring is left out. Much of the conduction-band bottom lies on La, whose 4f levels r²SCAN misplaces, so the defect's levels are less sure than usual.", "The remaining notes are on the crystal's structure and ground state.", "At its size, the gap in r²SCAN is typically 20 to 40% too narrow, by our tests, and can be under half the real one."]}, "run_times": {"this_property": ["Our DFT code, r²SCAN single point (8 atoms, 64 k-points): 7 s on 4 vCPUs (AMD EPYC).", "Our DFT code, HSE06 single point with band energies (8 atoms, 147 k-points, bands at 2 k-points): 52 s on 16 vCPUs (AMD EPYC).", "Our DFT code, r²SCAN single point with band energies (8 atoms, 128 k-points, bands at 4 k-points): 7 s on 4 vCPUs (AMD EPYC).", "Our DFT code, r²SCAN DFPT Γ-point phonons, permittivity and Born charges with their ground state (8 atoms, 144 k-points, 486-point k-mesh for the density and further k-points of its own for the field's response): 33 s on 16 vCPUs (AMD EPYC).", "pydefect, finite-size charge corrections, 13 runs: 2 to 3 s each on 4 vCPUs (AMD EPYC), summing to 31 s.", "Its runs, timed or not, include those on the perfect crystal, and the semilocal search for the defect's structures."]}}